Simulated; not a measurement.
{"formula": "Zr2Si", "space_group": "Pnma", "property": "a calculation that gave no result", "of": {"calculation": "magnetocrystalline anisotropy", "settings": {"functional": "r2SCAN", "self-consistent": false}}, "method": {"name": "magnetocrystalline anisotropy, for the crystal as relaxed in r²SCAN", "program": "dft"}, "caution": "The crystal's structure or ground state is in some doubt; see the notes after the results.", "structure": {"cell": {"a": 7.122, "b": 3.869, "c": 8.649}, "sites": [["Zr", "4c", 0.0429, 0.25, 0.1664], ["Zr", "4c", 0.1355, 0.25, 0.5646], ["Si", "4c", 0.2428, 0.25, 0.8669]], "relaxed_in": "r²SCAN", "starting_structure": "a calculated one from the Open Quantum Materials Database"}, "ground_state": {"method": "r²SCAN", "program": "dft", "energy_above_hull_meV_per_atom": 122, "magnetic_order": "antiferromagnetic", "kind_of_order_is_decided_in_this_method": false}, "notes_on_the_results": {"notes": ["The anisotropy is not settled, since the spins' response to spin–orbit coupling could not be solved.", "The remaining notes are on the crystal's structure and ground state.", "The crystal's relaxation moved far from the starting structure.", "The crystal lies 122 meV per atom above another structure of this formula, a measured one (COD 2310931) in space group I4/mcm.", "The magnetic order is undecided, since the lowest states are too close to rank with confidence. DFT often gives a metal weak moments that the real one lacks, so this one's may not be real."]}, "run_times": {"this_calculation": ["r²SCAN single point with force-theorem magnetic anisotropy, stopped by an error (12 atoms, 250 k-points, spin-polarised): 2.1 min on 16 vCPUs (Intel Xeon)."]}}